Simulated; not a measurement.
{"material": "amorphous Al₀.₈Ti₀.₂O₁.₆ on GaN", "family": "amorphous insulators on GaN and silicon carbide", "design": {"channel": "GaN", "host": "Al", "guest": "Ti", "share": 0.2, "nitrogen": 0}, "what": "one periodic stack of amorphous Al₀.₈Ti₀.₂O₁.₆ and GaN(0001), with two interfaces", "formula": "Al40Ga120Ti10H18N120O89", "method": "Quenched from the melt with the learned potential PET-MAD, and partly relaxed in r²SCAN with the channel's inner planes held. The barriers use this stack's line-up, HSE06 edges for the channel, and dielectric-dependent PBE0 edges for the vibrating glass. The channel is two mirrored halves, whose backs are capped with hydrogen and face each other across a gap.", "check_against_measurements": {"summary": "Barriers for holes were compared with 18 photoemission values from three groups, mostly of simple oxides on GaN. A change of insulator within one group's values was 0.63 eV off, against 1.03 eV for predicting no change, but among the metal oxides alone it was hardly better than predicting no change. Barriers for electrons failed the same check (1.6 eV off, no better than no change), and oxynitrides, the interface's own dipole and the other properties are unchecked.", "properties": {"barrier for holes": {"bar": "missed, with an error in a change of 0.63 eV, where 0.5 was allowed and predicting no change gives 1.03", "least_change_taken_as_resolved": "0.65 eV"}}, "failed": {"barrier for electrons": "an error in a change of 1.63 eV, against a bar of 0.50 and 1.60 for predicting no change"}}, "known_limit": "Against 12 measured cases on GaN and SiC, ten of this method's conduction edges were within about 0.8 eV, as often high as low. MgO's was about 3 eV too low, and that of an oxide of Al and Ti 1.5 eV too high. So a change in the barrier for electrons between insulators was no better than predicting none.", "caveats": ["By our own rule, a cell is partly crystallised if its cations' strongest Bragg peak is over half a perfect crystal's. Glassy ones have 0.15 to 0.4 of it, and some lie between.", "The hybrid's gaps of these glasses can miss those of real films by about 2 eV either way. Silica's is 9.9 eV against a measured 8.9 (Afanas'ev and Stesmans, 2000), and MgO's barriers on GaN are 2.3 eV for holes and 0.1 for electrons, against a measured 1.2 and 2.8 (Supardan and colleagues, 2019)."], "why_null": "On GaN, this method put the conduction edge about 3 eV too low for MgO, and 1.5 eV too high for an oxide of Al and Ti, so it gives no barrier for electrons for insulators like those.", "against_photoemission": "This very pair wasn't compared. In the check's Al₀.₆₄Ti₀.₃₆O₁.₆₈ on GaN, the insulator's conduction edge over the channel's valence edge is 1.55 eV above one group's measured value, and the barrier for holes is 0.66 eV above one group's measured value. This design may miss by another amount.", "quench_ps": 13.8, "partly_crystallised": false, "strongest_bragg_peak_of_the_cations": 0.182, "barriers_ev": {"electrons": null, "holes": 0.696}, "r2scan_gap_at_one_k_point_ev": 1.61, "largest_force_left_ev_angstrom": 0.091, "structure_from_learned_potential": {"lattice_angstrom": [[9.567, 5.524, 0.0], [-9.567, 5.524, 0.0], [0.0, 0.0, 46.173]], "sites_fractional": [["Ga", 0.996, 0.4946, 0.6075], ["Ga", 0.166, 0.8263, 0.6082], ["Ga", 0.0065, 0.0056, 0.6063], ["Ga", 0.1764, 0.3357, 0.6074], ["Ga", 0.333, 0.6655, 0.6064], ["Ga", 0.3366, 0.1645, 0.6075], ["Ga", 0.5063, 0.5058, 0.6064], ["Ga", 0.6741, 0.8368, 0.6054], ["Ga", 0.4996, 0.9944, 0.6061], ["Ga", 0.6629, 0.3258, 0.6085], ["Ga", 0.8366, 0.6649, 0.6055], ["Ga", 0.8345, 0.1652, 0.6067], ["N", 0.1636, 0.6602, 0.5931], ["N", 0.3306, 0.9955, 0.5936], ["N", 0.174, 0.1694, 0.5931], ["N", 0.3381, 0.5021, 0.5929], ["N", 0.5034, 0.8296, 0.5933], ["N", 0.5016, 0.3345, 0.5948], ["N", 0.6731, 0.6693, 0.5925], ["N", 0.8393, 0.004, 0.5925], ["N", 0.6672, 0.1623, 0.5931], ["N", 0.8292, 0.4941, 0.5933], ["N", 0.0038, 0.8354, 0.5945], ["N", 0.005, 0.3319, 0.5951], ["Ga", 0.1661, 0.6658, 0.5511], ["Ga", 0.3324, 0.9992, 0.5513], ["Ga", 0.168, 0.1673, 0.551], ["Ga", 0.3339, 0.5003, 0.551], ["Ga", 0.5004, 0.8328, 0.551], ["Ga", 0.5004, 0.3334, 0.5517], ["Ga", 0.6675, 0.667, 0.5506], ["Ga", 0.8343, 0.0009, 0.5506], ["Ga", 0.6668, 0.1663, 0.5511], ["Ga", 0.8324, 0.4986, 0.5512], ["Ga", 0.0013, 0.8339, 0.5514], ["Ga", 0.0011, 0.3335, 0.5517], ["N", 0.0, 0.5, 0.5375], ["N", 0.1667, 0.8333, 0.5375], ["N", 0.0, 0.0, 0.5375], ["N", 0.1667, 0.3333, 0.5375], ["N", 0.3333, 0.6667, 0.5375], ["N", 0.3333, 0.1667, 0.5375], ["N", 0.5, 0.5, 0.5375], ["N", 0.6667, 0.8333, 0.5375], ["N", 0.5, 0.0, 0.5375], ["N", 0.6667, 0.3333, 0.5375], ["N", 0.8333, 0.6667, 0.5375], ["N", 0.8333, 0.1667, 0.5375], ["Ga", 0.0, 0.5, 0.4952], ["Ga", 0.1667, 0.8333, 0.4952], ["Ga", 0.0, 0.0, 0.4952], ["Ga", 0.1667, 0.3333, 0.4952], ["Ga", 0.3333, 0.6667, 0.4952], ["Ga", 0.3333, 0.1667, 0.4952], ["Ga", 0.5, 0.5, 0.4952], ["Ga", 0.6667, 0.8333, 0.4952], ["Ga", 0.5, 0.0, 0.4952], ["Ga", 0.6667, 0.3333, 0.4952], ["Ga", 0.8333, 0.6667, 0.4952], ["Ga", 0.8333, 0.1667, 0.4952], ["N", 0.1667, 0.6667, 0.4813], ["N", 0.3333, 1.0, 0.4813], ["N", 0.1667, 0.1667, 0.4813], ["N", 0.3333, 0.5, 0.4813], ["N", 0.5, 0.8333, 0.4813], ["N", 0.5, 0.3333, 0.4813], ["N", 0.6667, 0.6667, 0.4813], ["N", 0.8333, 1.0, 0.4813], ["N", 0.6667, 0.1667, 0.4813], ["N", 0.8333, 0.5, 0.4813], ["N", 0.0, 0.8333, 0.4813], ["N", 1.0, 0.3333, 0.4813], ["Ga", 0.1667, 0.6667, 0.4389], ["Ga", 0.3333, 1.0, 0.4389], ["Ga", 0.1667, 0.1667, 0.4389], ["Ga", 0.3333, 0.5, 0.4389], ["Ga", 0.5, 0.8333, 0.4389], ["Ga", 0.5, 0.3333, 0.4389], ["Ga", 0.6667, 0.6667, 0.4389], ["Ga", 0.8333, 1.0, 0.4389], ["Ga", 0.6667, 0.1667, 0.4389], ["Ga", 0.8333, 0.5, 0.4389], ["Ga", 0.0, 0.8333, 0.4389], ["Ga", 1.0, 0.3333, 0.4389], ["N", 0.0, 0.5, 0.4251], ["N", 0.1667, 0.8333, 0.4251], ["N", 0.0, 0.0, 0.4251], ["N", 0.1667, 0.3333, 0.4251], ["N", 0.3333, 0.6667, 0.4251], ["N", 0.3333, 0.1667, 0.4251], ["N", 0.5, 0.5, 0.4251], ["N", 0.6667, 0.8333, 0.4251], ["N", 0.5, 0.0, 0.4251], ["N", 0.6667, 0.3333, 0.4251], ["N", 0.8333, 0.6667, 0.4251], ["N", 0.8333, 0.1667, 0.4251], ["Ga", 0.0, 0.5, 0.3827], ["Ga", 0.1667, 0.8333, 0.3827], ["Ga", 0.0, 0.0, 0.3827], ["Ga", 0.1667, 0.3333, 0.3827], ["Ga", 0.3333, 0.6667, 0.3827], ["Ga", 0.3333, 0.1667, 0.3827], ["Ga", 0.5, 0.5, 0.3827], ["Ga", 0.6667, 0.8333, 0.3827], ["Ga", 0.5, 0.0, 0.3827], ["Ga", 0.6667, 0.3333, 0.3827], ["Ga", 0.8333, 0.6667, 0.3827], ["Ga", 0.8333, 0.1667, 0.3827], ["N", 0.1667, 0.6667, 0.3688], ["N", 0.3333, 1.0, 0.3688], ["N", 0.1667, 0.1667, 0.3688], ["N", 0.3333, 0.5, 0.3688], ["N", 0.5, 0.8333, 0.3688], ["N", 0.5, 0.3333, 0.3688], ["N", 0.6667, 0.6667, 0.3688], ["N", 0.8333, 1.0, 0.3688], ["N", 0.6667, 0.1667, 0.3688], ["N", 0.8333, 0.5, 0.3688], ["N", 0.0, 0.8333, 0.3688], ["N", 1.0, 0.3333, 0.3688], ["H", 0.3333, 1.0, 0.3467], ["H", 0.1667, 0.1667, 0.3467], ["H", 0.3333, 0.5, 0.3467], ["H", 0.5, 0.8333, 0.3467], ["H", 0.6667, 0.6667, 0.3467], ["H", 0.6667, 0.1667, 0.3467], ["H", 0.8333, 0.5, 0.3467], ["H", 0.0, 0.8333, 0.3467], ["H", 1.0, 0.3333, 0.3467], ["Ga", 0.0024, 0.5051, 0.0007], ["Ga", 0.164, 0.832, 0.0023], ["Ga", 0.0009, 0.0074, 0.9992], ["Ga", 0.1673, 0.3365, 0.0016], ["Ga", 0.3345, 0.6653, 0.0013], ["Ga", 0.3377, 0.1702, 0.0006], ["Ga", 0.4991, 0.498, 0.999], ["Ga", 0.667, 0.8361, 0.9995], ["Ga", 0.5014, 0.9996, 0.0012], ["Ga", 0.6697, 0.3391, 0.9955], ["Ga", 0.8368, 0.674, 0.9988], ["Ga", 0.8381, 0.1752, 0.9988], ["N", 0.1703, 0.6687, 0.0147], ["N", 0.3342, 0.0, 0.0143], ["N", 0.1694, 0.169, 0.0135], ["N", 0.3342, 0.5004, 0.0151], ["N", 0.5019, 0.8335, 0.0142], ["N", 0.5051, 0.3343, 0.0133], ["N", 0.6674, 0.6691, 0.0124], ["N", 0.8315, 0.0043, 0.0135], ["N", 0.6677, 0.1703, 0.012], ["N", 0.833, 0.5054, 0.0131], ["N", 0.0008, 0.8403, 0.0142], ["N", 0.0021, 0.3387, 0.015], ["Ga", 0.1671, 0.6663, 0.0567], ["Ga", 0.3337, 0.0001, 0.0565], ["Ga", 0.167, 0.1665, 0.0561], ["Ga", 0.3337, 0.4996, 0.0566], ["Ga", 0.5005, 0.833, 0.0565], ["Ga", 0.502, 0.3337, 0.0556], ["Ga", 0.6668, 0.6667, 0.0554], ["Ga", 0.833, 0.0008, 0.0558], ["Ga", 0.6676, 0.1682, 0.0552], ["Ga", 0.8323, 0.5003, 0.0554], ["Ga", 0.9995, 0.8341, 0.0563], ["Ga", 0.0002, 0.3341, 0.0566], ["N", 0.0, 0.5, 0.0701], ["N", 0.1667, 0.8333, 0.0701], ["N", 0.0, 0.0, 0.0701], ["N", 0.1667, 0.3333, 0.0701], ["N", 0.3333, 0.6667, 0.0701], ["N", 0.3333, 0.1667, 0.0701], ["N", 0.5, 0.5, 0.0701], ["N", 0.6667, 0.8333, 0.0701], ["N", 0.5, 0.0, 0.0701], ["N", 0.6667, 0.3333, 0.0701], ["N", 0.8333, 0.6667, 0.0701], ["N", 0.8333, 0.1667, 0.0701], ["Ga", 0.0, 0.5, 0.1125], ["Ga", 0.1667, 0.8333, 0.1125], ["Ga", 0.0, 0.0, 0.1125], ["Ga", 0.1667, 0.3333, 0.1125], ["Ga", 0.3333, 0.6667, 0.1125], ["Ga", 0.3333, 0.1667, 0.1125], ["Ga", 0.5, 0.5, 0.1125], ["Ga", 0.6667, 0.8333, 0.1125], ["Ga", 0.5, 0.0, 0.1125], ["Ga", 0.6667, 0.3333, 0.1125], ["Ga", 0.8333, 0.6667, 0.1125], ["Ga", 0.8333, 0.1667, 0.1125], ["N", 0.1667, 0.6667, 0.1264], ["N", 0.3333, 1.0, 0.1264], ["N", 0.1667, 0.1667, 0.1264], ["N", 0.3333, 0.5, 0.1264], ["N", 0.5, 0.8333, 0.1264], ["N", 0.5, 0.3333, 0.1264], ["N", 0.6667, 0.6667, 0.1264], ["N", 0.8333, 1.0, 0.1264], ["N", 0.6667, 0.1667, 0.1264], ["N", 0.8333, 0.5, 0.1264], ["N", 0.0, 0.8333, 0.1264], ["N", 1.0, 0.3333, 0.1264], ["Ga", 0.1667, 0.6667, 0.1687], ["Ga", 0.3333, 1.0, 0.1687], ["Ga", 0.1667, 0.1667, 0.1687], ["Ga", 0.3333, 0.5, 0.1687], ["Ga", 0.5, 0.8333, 0.1687], ["Ga", 0.5, 0.3333, 0.1687], ["Ga", 0.6667, 0.6667, 0.1687], ["Ga", 0.8333, 1.0, 0.1687], ["Ga", 0.6667, 0.1667, 0.1687], ["Ga", 0.8333, 0.5, 0.1687], ["Ga", 0.0, 0.8333, 0.1687], ["Ga", 1.0, 0.3333, 0.1687], ["N", 0.0, 0.5, 0.1826], ["N", 0.1667, 0.8333, 0.1826], ["N", 0.0, 0.0, 0.1826], ["N", 0.1667, 0.3333, 0.1826], ["N", 0.3333, 0.6667, 0.1826], ["N", 0.3333, 0.1667, 0.1826], ["N", 0.5, 0.5, 0.1826], ["N", 0.6667, 0.8333, 0.1826], ["N", 0.5, 0.0, 0.1826], ["N", 0.6667, 0.3333, 0.1826], ["N", 0.8333, 0.6667, 0.1826], ["N", 0.8333, 0.1667, 0.1826], ["Ga", 0.0, 0.5, 0.225], ["Ga", 0.1667, 0.8333, 0.225], ["Ga", 0.0, 0.0, 0.225], ["Ga", 0.1667, 0.3333, 0.225], ["Ga", 0.3333, 0.6667, 0.225], ["Ga", 0.3333, 0.1667, 0.225], ["Ga", 0.5, 0.5, 0.225], ["Ga", 0.6667, 0.8333, 0.225], ["Ga", 0.5, 0.0, 0.225], ["Ga", 0.6667, 0.3333, 0.225], ["Ga", 0.8333, 0.6667, 0.225], ["Ga", 0.8333, 0.1667, 0.225], ["N", 0.1667, 0.6667, 0.2389], ["N", 0.3333, 1.0, 0.2389], ["N", 0.1667, 0.1667, 0.2389], ["N", 0.3333, 0.5, 0.2389], ["N", 0.5, 0.8333, 0.2389], ["N", 0.5, 0.3333, 0.2389], ["N", 0.6667, 0.6667, 0.2389], ["N", 0.8333, 1.0, 0.2389], ["N", 0.6667, 0.1667, 0.2389], ["N", 0.8333, 0.5, 0.2389], ["N", 0.0, 0.8333, 0.2389], ["N", 1.0, 0.3333, 0.2389], ["H", 0.3333, 1.0, 0.2609], ["H", 0.1667, 0.1667, 0.2609], ["H", 0.3333, 0.5, 0.2609], ["H", 0.5, 0.8333, 0.2609], ["H", 0.6667, 0.6667, 0.2609], ["H", 0.6667, 0.1667, 0.2609], ["H", 0.8333, 0.5, 0.2609], ["H", 0.0, 0.8333, 0.2609], ["H", 1.0, 0.3333, 0.2609], ["O", 0.9658, 0.2196, 0.7368], ["Al", 0.0009, 0.679, 0.9425], ["O", 0.3107, 0.5282, 0.755], ["O", 0.9951, 0.523, 0.8648], ["O", 0.91, 0.0908, 0.8052], ["Ti", 0.0285, 0.0554, 0.8927], ["Ti", 0.2891, 0.8669, 0.7693], ["O", 0.1415, 0.7622, 0.647], ["Al", 0.2579, 0.3955, 0.7839], ["O", 0.329, 0.9522, 0.6871], ["O", 0.3843, 0.9772, 0.8661], ["Al", 0.7768, 0.1381, 0.8938], ["Ti", 0.2755, 0.6039, 0.7225], ["Al", 0.9611, 0.3665, 0.7236], ["O", 0.6908, 0.7118, 0.6961], ["O", 0.8724, 0.7294, 0.9591], ["O", 0.7374, 0.2521, 0.9117], ["Al", 0.9944, 0.8757, 0.7715], ["Al", 0.931, 0.1329, 0.8421], ["Al", 0.0076, 0.6445, 0.7355], ["O", 0.8782, 0.8693, 0.9082], ["Al", 0.7014, 0.6939, 0.6598], ["Al", 0.3594, 0.5251, 0.6614], ["O", 0.4099, 0.9852, 0.7456], ["O", 0.0771, 0.74, 0.9067], ["O", 0.3634, 0.7237, 0.8502], ["O", 0.7007, 0.3508, 0.9563], ["O", 0.6203, 0.9218, 0.7227], ["O", 0.3897, 0.528, 0.6979], ["O", 0.5794, 0.6522, 0.7416], ["O", 0.8646, 0.9888, 0.6982], ["Al", 0.2559, 0.1414, 0.7935], ["O", 0.1218, 0.4768, 0.7056], ["O", 0.429, 0.4395, 0.8578], ["O", 0.4638, 0.9495, 0.9613], ["O", 0.8934, 0.7197, 0.8622], ["O", 0.6964, 0.8285, 0.7766], ["O", 0.0174, 0.3712, 0.916], ["O", 0.4417, 0.795, 0.7729], ["Al", 0.6484, 0.3108, 0.7138], ["Al", 0.3328, 0.1878, 0.9254], ["Ti", 0.1766, 0.6371, 0.8416], ["Al", 0.4875, 0.6658, 0.7714], ["O", 0.0248, 0.062, 0.6453], ["O", 0.124, 0.6121, 0.8045], ["O", 0.7351, 0.8577, 0.6443], ["O", 0.3322, 0.155, 0.6485], ["Al", 0.2471, 0.3492, 0.8492], ["O", 0.1552, 0.1681, 0.6984], ["O", 0.0747, 0.3555, 0.7875], ["Al", 0.9906, 0.4561, 0.7886], ["Al", 0.0254, 0.3898, 0.8781], ["O", 0.6387, 0.4455, 0.819], ["O", 0.6382, 0.9282, 0.8236], ["Al", 0.3281, 0.4865, 0.9469], ["O", 0.6401, 0.2665, 0.647], ["O", 0.1689, 0.3443, 0.9614], ["O", 0.587, 0.4183, 0.7012], ["O", 0.4634, 0.4671, 0.9612], ["Al", 0.4902, 0.8147, 0.9447], ["O", 0.8323, 0.1609, 0.6487], ["O", 0.6631, 0.8401, 0.9567], ["O", 0.3228, 0.6552, 0.6466], ["Al", 0.9739, 0.6358, 0.6631], ["O", 0.8816, 0.2298, 0.9607], ["O", 0.7264, 0.4432, 0.8767], ["Al", 0.546, 0.9437, 0.7946], ["Al", 0.5426, 0.5281, 0.8273], ["O", 0.3443, 0.1338, 0.9615], ["O", 0.1806, 0.9594, 0.773], ["O", 0.3621, 0.6551, 0.9612], ["O", 0.8573, 0.5285, 0.9205], ["Al", 0.8362, 0.8639, 0.945], ["O", 0.303, 0.016, 0.9148], ["O", 0.529, 0.5675, 0.6453], ["Al", 0.0188, 0.2197, 0.9399], ["O", 0.9572, 0.4738, 0.7513], ["O", 0.092, 0.1977, 0.8622], ["O", 0.9426, 0.9874, 0.7515], ["O", 0.9487, 0.863, 0.8088], ["O", 0.6476, 0.1117, 0.7802], ["O", 0.9987, 0.5314, 0.9615], ["O", 0.6533, 0.9742, 0.8822], ["Al", 0.0025, 0.1778, 0.7734], ["O", 0.868, 0.9601, 0.8555], ["O", 0.4351, 0.1892, 0.7942], ["Ti", 0.7632, 0.8766, 0.8132], ["Al", 0.8772, 0.3717, 0.9404], ["Al", 0.4668, 0.956, 0.7126], ["Al", 0.3991, 0.0657, 0.83], ["Al", 0.3184, 0.9653, 0.9496], ["O", 0.3364, 0.4753, 0.9102], ["O", 0.977, 0.6333, 0.699], ["O", 0.9678, 0.0265, 0.9603], ["O", 0.9364, 0.4675, 0.6468], ["O", 0.6344, 0.637, 0.8949], ["O", 0.2377, 0.3521, 0.6466], ["O", 0.4415, 0.5372, 0.7985], ["Ti", 0.7706, 0.772, 0.8738], ["Al", 0.5523, 0.5482, 0.711], ["O", 0.4916, 0.33, 0.9108], ["O", 0.5832, 0.1948, 0.8369], ["O", 0.1603, 0.8231, 0.9618], ["O", 0.8263, 0.3768, 0.8065], ["O", 0.8753, 0.235, 0.8619], ["Ti", 0.7211, 0.8474, 0.7301], ["Al", 0.8033, 0.3, 0.6626], ["O", 0.4184, 0.8112, 0.9108], ["O", 0.1093, 0.9673, 0.8746], ["O", 0.6674, 0.7068, 0.836], ["O", 0.5621, 0.1401, 0.6977], ["Al", 0.2099, 0.8904, 0.8861], ["Al", 0.0627, 0.8832, 0.8387], ["Al", 0.4519, 0.1017, 0.6664], ["O", 0.1685, 0.4534, 0.8533], ["O", 0.4563, 0.9625, 0.6444], ["Al", 0.9209, 0.6043, 0.8853], ["O", 0.9048, 0.1101, 0.9108], ["O", 0.3751, 0.7667, 0.6989], ["O", 0.3872, 0.9338, 0.8062], ["Al", 0.012, 0.1002, 0.7202], ["O", 0.1668, 0.1723, 0.9179], ["O", 0.2243, 0.04, 0.8264], ["Al", 0.4782, 0.4771, 0.8951], ["Al", 0.6751, 0.3736, 0.9154], ["Ti", 0.6269, 0.2582, 0.786], ["O", 0.1817, 0.2135, 0.767], ["Ti", 0.4707, 0.8736, 0.8742], ["Al", 0.194, 0.1824, 0.663], ["O", 0.8189, 0.3311, 0.6999], ["Al", 0.8586, 0.0192, 0.6618], ["Ti", 0.7216, 0.3713, 0.8408], ["O", 0.1469, 0.7854, 0.8504], ["O", 0.1921, 0.7116, 0.7429], ["Al", 0.3122, 0.8086, 0.6658], ["O", 0.6557, 0.3279, 0.751], ["O", 0.9315, 0.7246, 0.7529], ["O", 0.2587, 0.2938, 0.8146], ["O", 0.8362, 0.6624, 0.6465]]}, "structure_after_r2scan": {"lattice_angstrom": [[9.567, 5.524, 0.0], [-9.567, 5.524, 0.0], [0.0, 0.0, 46.173]], "sites_fractional": [["Ga", 0.9951, 0.494, 0.6083], ["Ga", 0.1643, 0.8249, 0.6087], ["Ga", 0.0046, 0.0042, 0.6068], ["Ga", 0.1747, 0.3341, 0.6079], ["Ga", 0.3318, 0.6643, 0.6069], ["Ga", 0.3347, 0.1634, 0.6082], ["Ga", 0.5047, 0.5047, 0.6068], ["Ga", 0.6728, 0.8356, 0.6059], ["Ga", 0.4982, 0.9936, 0.6069], ["Ga", 0.6619, 0.3248, 0.609], ["Ga", 0.8347, 0.6638, 0.6061], ["Ga", 0.8334, 0.1643, 0.6073], ["N", 0.1627, 0.6595, 0.5933], ["N", 0.3293, 0.9948, 0.5938], ["N", 0.1723, 0.1681, 0.5933], ["N", 0.3365, 0.5007, 0.5931], ["N", 0.5022, 0.829, 0.5936], ["N", 0.5003, 0.3333, 0.595], ["N", 0.6717, 0.6683, 0.5927], ["N", 0.8379, 0.0029, 0.5927], ["N", 0.6661, 0.1612, 0.5933], ["N", 0.8287, 0.4937, 0.5936], ["N", 0.0023, 0.8343, 0.5947], ["N", 0.0038, 0.3314, 0.5953], ["Ga", 0.1659, 0.6657, 0.5514], ["Ga", 0.3322, 0.9992, 0.5516], ["Ga", 0.168, 0.1673, 0.5513], ["Ga", 0.3336, 0.5002, 0.5512], ["Ga", 0.5002, 0.8328, 0.5513], ["Ga", 0.5002, 0.3333, 0.552], ["Ga", 0.6674, 0.6669, 0.5508], ["Ga", 0.8341, 0.0009, 0.5509], ["Ga", 0.6666, 0.166, 0.5514], ["Ga", 0.8324, 0.4986, 0.5515], ["Ga", 0.001, 0.8339, 0.5517], ["Ga", 0.0009, 0.3335, 0.552], ["N", 0.0, 0.5, 0.5375], ["N", 0.1667, 0.8333, 0.5375], ["N", 0.0, 0.0, 0.5375], ["N", 0.1667, 0.3333, 0.5375], ["N", 0.3333, 0.6667, 0.5375], ["N", 0.3333, 0.1667, 0.5375], ["N", 0.5, 0.5, 0.5375], ["N", 0.6667, 0.8333, 0.5375], ["N", 0.5, 0.0, 0.5375], ["N", 0.6667, 0.3333, 0.5375], ["N", 0.8333, 0.6667, 0.5375], ["N", 0.8333, 0.1667, 0.5375], ["Ga", 0.0, 0.5, 0.4952], ["Ga", 0.1667, 0.8333, 0.4952], ["Ga", 0.0, 0.0, 0.4952], ["Ga", 0.1667, 0.3333, 0.4952], ["Ga", 0.3333, 0.6667, 0.4952], ["Ga", 0.3333, 0.1667, 0.4952], ["Ga", 0.5, 0.5, 0.4952], ["Ga", 0.6667, 0.8333, 0.4952], ["Ga", 0.5, 0.0, 0.4952], ["Ga", 0.6667, 0.3333, 0.4952], ["Ga", 0.8333, 0.6667, 0.4952], ["Ga", 0.8333, 0.1667, 0.4952], ["N", 0.1667, 0.6667, 0.4813], ["N", 0.3333, 1.0, 0.4813], ["N", 0.1667, 0.1667, 0.4813], ["N", 0.3333, 0.5, 0.4813], ["N", 0.5, 0.8333, 0.4813], ["N", 0.5, 0.3333, 0.4813], ["N", 0.6667, 0.6667, 0.4813], ["N", 0.8333, 1.0, 0.4813], ["N", 0.6667, 0.1667, 0.4813], ["N", 0.8333, 0.5, 0.4813], ["N", 0.0, 0.8333, 0.4813], ["N", 1.0, 0.3333, 0.4813], ["Ga", 0.1667, 0.6667, 0.4389], ["Ga", 0.3333, 1.0, 0.4389], ["Ga", 0.1667, 0.1667, 0.4389], ["Ga", 0.3333, 0.5, 0.4389], ["Ga", 0.5, 0.8333, 0.4389], ["Ga", 0.5, 0.3333, 0.4389], ["Ga", 0.6667, 0.6667, 0.4389], ["Ga", 0.8333, 1.0, 0.4389], ["Ga", 0.6667, 0.1667, 0.4389], ["Ga", 0.8333, 0.5, 0.4389], ["Ga", 0.0, 0.8333, 0.4389], ["Ga", 1.0, 0.3333, 0.4389], ["N", 0.0, 0.5, 0.4251], ["N", 0.1667, 0.8333, 0.4251], ["N", 0.0, 0.0, 0.4251], ["N", 0.1667, 0.3333, 0.4251], ["N", 0.3333, 0.6667, 0.4251], ["N", 0.3333, 0.1667, 0.4251], ["N", 0.5, 0.5, 0.4251], ["N", 0.6667, 0.8333, 0.4251], ["N", 0.5, 0.0, 0.4251], ["N", 0.6667, 0.3333, 0.4251], ["N", 0.8333, 0.6667, 0.4251], ["N", 0.8333, 0.1667, 0.4251], ["Ga", 0.0, 0.5, 0.3827], ["Ga", 0.1667, 0.8333, 0.3827], ["Ga", 0.0, 0.0, 0.3827], ["Ga", 0.1667, 0.3333, 0.3827], ["Ga", 0.3333, 0.6667, 0.3827], ["Ga", 0.3333, 0.1667, 0.3827], ["Ga", 0.5, 0.5, 0.3827], ["Ga", 0.6667, 0.8333, 0.3827], ["Ga", 0.5, 0.0, 0.3827], ["Ga", 0.6667, 0.3333, 0.3827], ["Ga", 0.8333, 0.6667, 0.3827], ["Ga", 0.8333, 0.1667, 0.3827], ["N", 0.1667, 0.6667, 0.3688], ["N", 0.3333, 1.0, 0.3688], ["N", 0.1667, 0.1667, 0.3688], ["N", 0.3333, 0.5, 0.3688], ["N", 0.5, 0.8333, 0.3688], ["N", 0.5, 0.3333, 0.3688], ["N", 0.6667, 0.6667, 0.3688], ["N", 0.8333, 1.0, 0.3688], ["N", 0.6667, 0.1667, 0.3688], ["N", 0.8333, 0.5, 0.3688], ["N", 0.0, 0.8333, 0.3688], ["N", 1.0, 0.3333, 0.3688], ["H", 0.3333, 1.0, 0.3467], ["H", 0.1667, 0.1667, 0.3467], ["H", 0.3333, 0.5, 0.3467], ["H", 0.5, 0.8333, 0.3467], ["H", 0.6667, 0.6667, 0.3467], ["H", 0.6667, 0.1667, 0.3467], ["H", 0.8333, 0.5, 0.3467], ["H", 0.0, 0.8333, 0.3467], ["H", 1.0, 0.3333, 0.3467], ["Ga", 0.9999, 0.5043, 0.0007], ["Ga", 0.1614, 0.8314, 0.0024], ["Ga", 0.9978, 0.006, 0.9992], ["Ga", 0.1645, 0.3357, 0.0016], ["Ga", 0.3323, 0.6646, 0.0015], ["Ga", 0.3349, 0.1694, 0.0005], ["Ga", 0.4964, 0.4974, 0.999], ["Ga", 0.6643, 0.8359, 0.9997], ["Ga", 0.4985, 0.9994, 0.0013], ["Ga", 0.667, 0.3384, 0.996], ["Ga", 0.8338, 0.6727, 0.9991], ["Ga", 0.8355, 0.1745, 0.9991], ["N", 0.1681, 0.6681, 0.0147], ["N", 0.3316, 0.9996, 0.0144], ["N", 0.1667, 0.1682, 0.0135], ["N", 0.3319, 0.4998, 0.0152], ["N", 0.4995, 0.8333, 0.0143], ["N", 0.5023, 0.3338, 0.0134], ["N", 0.6649, 0.6686, 0.0125], ["N", 0.8291, 0.0038, 0.0137], ["N", 0.6653, 0.1695, 0.0122], ["N", 0.831, 0.5047, 0.0134], ["N", 0.9984, 0.8392, 0.0143], ["N", 0.9998, 0.3383, 0.0151], ["Ga", 0.1668, 0.6662, 0.0566], ["Ga", 0.3333, 0.0001, 0.0564], ["Ga", 0.1666, 0.1665, 0.056], ["Ga", 0.3334, 0.4997, 0.0566], ["Ga", 0.5004, 0.8333, 0.0565], ["Ga", 0.5014, 0.3337, 0.0555], ["Ga", 0.6665, 0.6667, 0.0554], ["Ga", 0.8326, 0.0008, 0.0558], ["Ga", 0.6672, 0.1682, 0.0552], ["Ga", 0.8322, 0.5003, 0.0555], ["Ga", 0.9992, 0.8341, 0.0562], ["Ga", 1.0, 0.3341, 0.0565], ["N", 0.0, 0.5, 0.0701], ["N", 0.1667, 0.8333, 0.0701], ["N", 0.0, 0.0, 0.0701], ["N", 0.1667, 0.3333, 0.0701], ["N", 0.3333, 0.6667, 0.0701], ["N", 0.3333, 0.1667, 0.0701], ["N", 0.5, 0.5, 0.0701], ["N", 0.6667, 0.8333, 0.0701], ["N", 0.5, 0.0, 0.0701], ["N", 0.6667, 0.3333, 0.0701], ["N", 0.8333, 0.6667, 0.0701], ["N", 0.8333, 0.1667, 0.0701], ["Ga", 0.0, 0.5, 0.1125], ["Ga", 0.1667, 0.8333, 0.1125], ["Ga", 0.0, 0.0, 0.1125], ["Ga", 0.1667, 0.3333, 0.1125], ["Ga", 0.3333, 0.6667, 0.1125], ["Ga", 0.3333, 0.1667, 0.1125], ["Ga", 0.5, 0.5, 0.1125], ["Ga", 0.6667, 0.8333, 0.1125], ["Ga", 0.5, 0.0, 0.1125], ["Ga", 0.6667, 0.3333, 0.1125], ["Ga", 0.8333, 0.6667, 0.1125], ["Ga", 0.8333, 0.1667, 0.1125], ["N", 0.1667, 0.6667, 0.1264], ["N", 0.3333, 1.0, 0.1264], ["N", 0.1667, 0.1667, 0.1264], ["N", 0.3333, 0.5, 0.1264], ["N", 0.5, 0.8333, 0.1264], ["N", 0.5, 0.3333, 0.1264], ["N", 0.6667, 0.6667, 0.1264], ["N", 0.8333, 1.0, 0.1264], ["N", 0.6667, 0.1667, 0.1264], ["N", 0.8333, 0.5, 0.1264], ["N", 0.0, 0.8333, 0.1264], ["N", 1.0, 0.3333, 0.1264], ["Ga", 0.1667, 0.6667, 0.1687], ["Ga", 0.3333, 1.0, 0.1687], ["Ga", 0.1667, 0.1667, 0.1687], ["Ga", 0.3333, 0.5, 0.1687], ["Ga", 0.5, 0.8333, 0.1687], ["Ga", 0.5, 0.3333, 0.1687], ["Ga", 0.6667, 0.6667, 0.1687], ["Ga", 0.8333, 1.0, 0.1687], ["Ga", 0.6667, 0.1667, 0.1687], ["Ga", 0.8333, 0.5, 0.1687], ["Ga", 0.0, 0.8333, 0.1687], ["Ga", 1.0, 0.3333, 0.1687], ["N", 0.0, 0.5, 0.1826], ["N", 0.1667, 0.8333, 0.1826], ["N", 0.0, 0.0, 0.1826], ["N", 0.1667, 0.3333, 0.1826], ["N", 0.3333, 0.6667, 0.1826], ["N", 0.3333, 0.1667, 0.1826], ["N", 0.5, 0.5, 0.1826], ["N", 0.6667, 0.8333, 0.1826], ["N", 0.5, 0.0, 0.1826], ["N", 0.6667, 0.3333, 0.1826], ["N", 0.8333, 0.6667, 0.1826], ["N", 0.8333, 0.1667, 0.1826], ["Ga", 0.0, 0.5, 0.225], ["Ga", 0.1667, 0.8333, 0.225], ["Ga", 0.0, 0.0, 0.225], ["Ga", 0.1667, 0.3333, 0.225], ["Ga", 0.3333, 0.6667, 0.225], ["Ga", 0.3333, 0.1667, 0.225], ["Ga", 0.5, 0.5, 0.225], ["Ga", 0.6667, 0.8333, 0.225], ["Ga", 0.5, 0.0, 0.225], ["Ga", 0.6667, 0.3333, 0.225], ["Ga", 0.8333, 0.6667, 0.225], ["Ga", 0.8333, 0.1667, 0.225], ["N", 0.1667, 0.6667, 0.2389], ["N", 0.3333, 1.0, 0.2389], ["N", 0.1667, 0.1667, 0.2389], ["N", 0.3333, 0.5, 0.2389], ["N", 0.5, 0.8333, 0.2389], ["N", 0.5, 0.3333, 0.2389], ["N", 0.6667, 0.6667, 0.2389], ["N", 0.8333, 1.0, 0.2389], ["N", 0.6667, 0.1667, 0.2389], ["N", 0.8333, 0.5, 0.2389], ["N", 0.0, 0.8333, 0.2389], ["N", 1.0, 0.3333, 0.2389], ["H", 0.3333, 1.0, 0.2609], ["H", 0.1667, 0.1667, 0.2609], ["H", 0.3333, 0.5, 0.2609], ["H", 0.5, 0.8333, 0.2609], ["H", 0.6667, 0.6667, 0.2609], ["H", 0.6667, 0.1667, 0.2609], ["H", 0.8333, 0.5, 0.2609], ["H", 0.0, 0.8333, 0.2609], ["H", 1.0, 0.3333, 0.2609], ["O", 0.9521, 0.2105, 0.7378], ["Al", 0.9936, 0.677, 0.9426], ["O", 0.2986, 0.5196, 0.7552], ["O", 0.9879, 0.5207, 0.8656], ["O", 0.8955, 0.0846, 0.8059], ["Ti", 0.0173, 0.0514, 0.8932], ["Ti", 0.2745, 0.8582, 0.7699], ["O", 0.1352, 0.7578, 0.6473], ["Al", 0.2453, 0.3894, 0.7843], ["O", 0.3188, 0.946, 0.6876], ["O", 0.372, 0.9716, 0.8664], ["Al", 0.7659, 0.1343, 0.8944], ["Ti", 0.2634, 0.5978, 0.7233], ["Al", 0.95, 0.3583, 0.7244], ["O", 0.6836, 0.7074, 0.6968], ["O", 0.8664, 0.7272, 0.9594], ["O", 0.727, 0.2475, 0.9126], ["Al", 0.9802, 0.8657, 0.7723], ["Al", 0.9191, 0.128, 0.8426], ["Al", 0.9949, 0.636, 0.7363], ["O", 0.8669, 0.8659, 0.9084], ["Al", 0.696, 0.6914, 0.6605], ["Al", 0.3549, 0.5219, 0.6619], ["O", 0.3953, 0.9775, 0.7463], ["O", 0.0673, 0.7369, 0.9069], ["O", 0.3491, 0.7182, 0.851], ["O", 0.6937, 0.3498, 0.9569], ["O", 0.6086, 0.9161, 0.7242], ["O", 0.3827, 0.5227, 0.6983], ["O", 0.5694, 0.6454, 0.7422], ["O", 0.856, 0.986, 0.6988], ["Al", 0.2422, 0.1343, 0.7937], ["O", 0.1105, 0.4681, 0.7065], ["O", 0.4165, 0.4336, 0.858], ["O", 0.4579, 0.9478, 0.9616], ["O", 0.8808, 0.7145, 0.8629], ["O", 0.6817, 0.822, 0.777], ["O", 0.0092, 0.3692, 0.9161], ["O", 0.4264, 0.7852, 0.7735], ["Al", 0.6389, 0.3051, 0.7141], ["Al", 0.3223, 0.1833, 0.9256], ["Ti", 0.1631, 0.6321, 0.8418], ["Al", 0.4767, 0.6595, 0.7717], ["O", 0.0203, 0.0588, 0.6458], ["O", 0.1075, 0.6078, 0.8046], ["O", 0.7307, 0.8553, 0.6449], ["O", 0.3261, 0.1513, 0.6492], ["Al", 0.2349, 0.3435, 0.849], ["O", 0.1457, 0.1626, 0.6992], ["O", 0.0622, 0.3503, 0.7883], ["Al", 0.9761, 0.4496, 0.7893], ["Al", 0.0158, 0.3854, 0.8781], ["O", 0.625, 0.4407, 0.8191], ["O", 0.6211, 0.9188, 0.8244], ["Al", 0.3221, 0.4857, 0.947], ["O", 0.6367, 0.2638, 0.6472], ["O", 0.1629, 0.3441, 0.9615], ["O", 0.58, 0.4141, 0.7013], ["O", 0.4571, 0.4662, 0.9613], ["Al", 0.4841, 0.8139, 0.9447], ["O", 0.8292, 0.1587, 0.649], ["O", 0.6567, 0.8384, 0.9571], ["O", 0.3177, 0.6512, 0.647], ["Al", 0.968, 0.6326, 0.6638], ["O", 0.8765, 0.2305, 0.9611], ["O", 0.7166, 0.4377, 0.877], ["Al", 0.5309, 0.9347, 0.795], ["Al", 0.53, 0.5233, 0.8278], ["O", 0.3369, 0.1303, 0.9615], ["O", 0.1662, 0.9503, 0.7738], ["O", 0.358, 0.6543, 0.9615], ["O", 0.8484, 0.5241, 0.9208], ["Al", 0.8292, 0.8612, 0.9452], ["O", 0.2925, 0.0127, 0.9149], ["O", 0.5246, 0.5653, 0.6456], ["Al", 0.0126, 0.2228, 0.9395], ["O", 0.944, 0.4652, 0.7517], ["O", 0.0808, 0.193, 0.8625], ["O", 0.9285, 0.9751, 0.7516], ["O", 0.9346, 0.8571, 0.8095], ["O", 0.6335, 0.1032, 0.7811], ["O", 0.992, 0.5306, 0.9618], ["O", 0.6416, 0.9699, 0.8833], ["Al", 0.9891, 0.1728, 0.7745], ["O", 0.8535, 0.9547, 0.8558], ["O", 0.4218, 0.1818, 0.794], ["Ti", 0.7475, 0.87, 0.8141], ["Al", 0.8689, 0.3708, 0.9405], ["Al", 0.4555, 0.9492, 0.7137], ["Al", 0.3849, 0.0585, 0.8303], ["Al", 0.3123, 0.9622, 0.9493], ["O", 0.326, 0.4709, 0.9103], ["O", 0.9695, 0.6321, 0.6996], ["O", 0.961, 0.0223, 0.9607], ["O", 0.9321, 0.4648, 0.6473], ["O", 0.6231, 0.6306, 0.8958], ["O", 0.2327, 0.3488, 0.6471], ["O", 0.4287, 0.5323, 0.7991], ["Ti", 0.7575, 0.7658, 0.8745], ["Al", 0.5449, 0.5437, 0.7114], ["O", 0.4814, 0.3254, 0.911], ["O", 0.5681, 0.1891, 0.8373], ["O", 0.1547, 0.8212, 0.9619], ["O", 0.8114, 0.3683, 0.8069], ["O", 0.8645, 0.2304, 0.8625], ["Ti", 0.7109, 0.8428, 0.7313], ["Al", 0.7984, 0.297, 0.663], ["O", 0.4057, 0.8088, 0.9114], ["O", 0.0964, 0.9619, 0.8751], ["O", 0.6542, 0.701, 0.8368], ["O", 0.552, 0.1339, 0.6985], ["Al", 0.1986, 0.886, 0.8863], ["Al", 0.0495, 0.8781, 0.8392], ["Al", 0.4424, 0.0949, 0.6673], ["O", 0.1565, 0.4476, 0.8529], ["O", 0.449, 0.9583, 0.6448], ["Al", 0.9104, 0.5998, 0.8856], ["O", 0.8949, 0.107, 0.9114], ["O", 0.3662, 0.7612, 0.6995], ["O", 0.3725, 0.9256, 0.8066], ["Al", 0.0029, 0.0935, 0.7213], ["O", 0.1558, 0.1679, 0.9185], ["O", 0.2114, 0.0351, 0.8269], ["Al", 0.4668, 0.4713, 0.8952], ["Al", 0.6654, 0.3696, 0.9158], ["Ti", 0.6121, 0.2497, 0.7861], ["O", 0.1659, 0.2049, 0.7672], ["Ti", 0.459, 0.8688, 0.8747], ["Al", 0.1878, 0.1791, 0.664], ["O", 0.8098, 0.3249, 0.7003], ["Al", 0.8546, 0.0165, 0.6625], ["Ti", 0.7063, 0.3657, 0.8408], ["O", 0.1345, 0.7813, 0.8506], ["O", 0.1796, 0.7008, 0.7433], ["Al", 0.3051, 0.8034, 0.6665], ["O", 0.6447, 0.3216, 0.7511], ["O", 0.9182, 0.7121, 0.7547], ["O", 0.2473, 0.2873, 0.8147], ["O", 0.8313, 0.6602, 0.647]]}, "definitions": "The barrier for holes is the channel's valence edge less the insulator's, and that for electrons is the insulator's conduction edge less the channel's. By our own rule, the glass's valence edge passes over one filled level for every 20 anions, which in oxides usually puts it 0.2 to 0.7 eV under the highest, and with nitrogen can put it further. Its conduction edge passes over up to as many empty levels that are spread over fewer than ten atoms.", "run_times": ["r²SCAN and HSE06 on the channel's crystal (4 atoms): 11 s on 16 vCPUs (Intel Xeon).", "melt, quench and vibrations of the glass with PET-MAD, 6 runs (117 atoms): 1,139 to 1,204 s each on 4 vCPUs (Intel Xeon).", "r²SCAN relaxation of the glass in the DFT code, 6 runs (117 atoms): 172 to 680 s each on 16 vCPUs (AMD EPYC, Intel Xeon).", "levels of the glass in the DFT code, once with HSE06 and twice with dielectric-dependent PBE0, 6 runs (117 atoms): 210 to 465 s each on 16 vCPUs (AMD EPYC).", "melt and quench of the insulator on the channel with PET-MAD, 10 runs (307 atoms): 902 to 2,682 s each on 16 vCPUs (AMD EPYC, Intel Xeon).", "r²SCAN relaxation of the stack in the DFT code, 10 runs (397 atoms): 417 to 800 s each on 16 vCPUs (AMD EPYC, Intel Xeon)."]}